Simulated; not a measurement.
{"formula": "Ti5Ga3S", "space_group": "P6_3/mcm", "property": "phonon-limited electrical resistivity", "method": {"name": "An attempt at harmonic phonons and their coupling to each spin's electrons by linear response in PBEsol, without spin–orbit coupling", "program": "dft", "known_error": "It leaves out magnons and disorder of the spins, and in our tests it gave 0.24 to 0.79 times the measured resistivities of seven magnets that are ordered at 300 K, and Fe's current a polarisation of 21%, against 77% measured in a film (arXiv:2412.20531)."}, "notes": ["It's in PBEsol since we don't run r²SCAN's linear response on magnets."], "caution": "The crystal's structure or ground state is in some doubt; see the notes after the results.", "structure": {"cell": {"a": 7.682, "c": 5.558}, "sites": [["Ti", "4d", "1/3", "2/3", 0], ["Ti", "6g", 0.2536, 0, 0.25], ["Ga", "6g", 0.5994, 0, 0.25], ["S", "2b", 0, 0, 0]], "relaxed_in": "r²SCAN", "starting_structure": "a guess, made by putting other elements into another crystal's structure, and relaxing or resizing it with learned potentials"}, "values": {"resistivity_300K_microohm_cm": null}, "ground_state": {"method": "r²SCAN", "program": "dft", "energy_above_hull_meV_per_atom": 8, "magnetic_order": "antiferromagnetic"}, "notes_on_the_results": {"notes": ["No value is given. PBEsol loses its moments, so the response would be of another state than the ground state's. Either state may be the real one.", "The remaining notes are on the crystal's structure and ground state.", "DFT often gives a metal weak moments that the real one lacks, so this one's may not be real."]}, "run_times": {"this_property": ["PBEsol single point (36 atoms, 16 k-points, spin-polarised): 31 s on 4 vCPUs (Intel Xeon).", "PBEsol single point, 2 runs (36 atoms, 168 k-points): 19 s and 1.7 min (spin-polarised) on 16 vCPUs (Intel Xeon).", "PBEsol relaxation (36 atoms, 105 k-points, 5 steps): 26 s on 16 vCPUs (Intel Xeon).", "Together these used 42 vCPU-minutes."]}}